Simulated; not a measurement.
{"formula": "HfZrTa4", "space_group": "F-43m", "property": "magnetic moments under pressure", "method": {"name": "r²SCAN, from cells of slightly less and more volume with the shape and atoms relaxed, at 0 K", "program": "dft", "known_error": "In our tests of r²SCAN on three strongly magnetic metals, the net moment's fall with pressure was within 12% of the measured one in two of them, but three times too small in YFe₂, and in 29 crystals whose d ln m/d ln V was 1 or more, another meta-GGA found no magnetic order in half, and typically differed by a factor of two in the rest."}, "notes": ["The values leave out spin–orbit coupling."], "caution": "The crystal's structure or ground state is in some doubt; see the notes after the results.", "values": {"log_moment_slope_with_log_volume": 7.63, "hydrostatic_bulk_modulus_GPa": 150}, "structure": {"cell": {"a": 7.838}, "sites": [["Hf", "4a", 0, 0, 0], ["Zr", "4c", 0.25, 0.25, 0.25], ["Ta", "16e", 0.625, 0.625, 0.625]], "relaxed_in": "r²SCAN", "starting_structure": "a calculated one from the Alexandria database"}, "ground_state": {"method": "r²SCAN", "program": "dft", "energy_above_hull_meV_per_atom": 108, "magnetic_order": "ferromagnetic"}, "notes_on_the_results": {"notes": ["With 2% less and more volume (steps of 0.02 in ln V), and the shape and atoms relaxed, in the same magnetic order, the pressure changes by +3.13 and −2.88 GPa, which is a bulk modulus of 150 GPa.", "The integral of the spin density's size, which is 0.31 μB per atom, changes by −15.31% when squeezed and by +15.19% when stretched, so d ln m/d ln V is 7.63. The net moment changes by −0.285 and +0.283 μB per formula unit.", "The remaining notes are on the crystal's structure and ground state.", "Another structure of this formula, one from our own calculations in space group P-3m1, lies 34 meV per atom below the crystal.", "DFT often gives a metal weak moments that the real one lacks, so this one's may not be real."]}, "run_times": {"this_property": ["r²SCAN relaxation in a fixed cell, 3 runs (6 atoms, 9×9×9 k-mesh, spin-polarised): from 21 s (1 step) to 28 s (2 steps) on 16 vCPUs (Intel Xeon), summing to 70 s."]}}